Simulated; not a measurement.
{"formula": "La3Mg4Pt4", "space_group": "Immm", "property": "relaxed structure and formation energy", "method": {"name": "r²SCAN", "program": "our DFT code", "known_error": "On alloys and other crystals with few anions or none in our tests, it missed measured formation enthalpies by 0.05 eV per atom and volumes by 1.5% on average. Its competing phases and elements may have used any of our builds. Put on one zero, their energies agreed within 0.13 meV per atom in nine of ten, but about one magnetic run in fifty ended in another state."}, "notes": ["A learned potential took the relaxation's first steps, and DFT finished it. No distortion of lower symmetry was looked for, except any that an order of spins or orbitals brings, so the crystal may be unstable against one.", "The values with spin–orbit coupling rest on a further run, with no atom moved. All the others leave it out. In our tests on six compounds, our DFT code and VASP differed by 0.01 eV per atom on average in the coupling's effect on the formation energy.", "The hull is built from a list of measured and predicted phases of these elements, in the same method. Most of those were relaxed by a learned potential and then loosely by DFT, which in a few left the potential's cell as it was.", "In our tests the cohesive energies of 22 transition metals missed by 0.4 eV per atom on average, and a compound carries its elements' errors in proportion.", "The states at the Fermi level are averaged over about 0.1 eV.", "A label such as La1 counts that element's sites, in the structure's order.", "The formation energy is relative to double hcp La, hcp Mg and fcc Pt.", "Our list of phases has no other structure of this formula, so none was compared."], "structure": {"cell": {"a": 4.05, "b": 8.125, "c": 15.047}, "sites": [["La", "2a", 0, 0, 0], ["La", "4j", 0.5, 0, 0.385], ["Mg", "8l", 0, 0.3099, 0.323], ["Pt", "4h", 0, 0.2157, 0.5], ["Pt", "4i", 0, 0, 0.2341]], "relaxed_in": "r²SCAN", "before_relaxation": {"source": "a calculated one from the Alexandria database", "space_group": "Immm", "cell": {"a": 4.094, "b": 8.111, "c": 15.064}, "sites": [["La", "2a", 0, 0, 0], ["La", "4j", 0.5, 0, 0.3851], ["Mg", "8l", 0, 0.3096, 0.3235], ["Pt", "4h", 0, 0.2132, 0.5], ["Pt", "4i", 0, 0, 0.2342]]}}, "values": {"formation_energy_eV_per_atom": -0.961, "energy_above_hull_meV_per_atom": 5, "cohesive_energy_eV_per_atom": 4.72, "band_gap_eV": 0.0, "states_at_fermi_level_per_eV_per_atom": 0.54, "unenhanced_sommerfeld_coefficient_mJ_per_K2_per_mol_of_atoms": 1.26, "density_g_per_cm3": 8.68, "volume_Å3_per_atom": 22.51, "magnetic_order": "none", "formation_energy_with_spin_orbit_eV_per_atom": -0.936, "band_gap_with_spin_orbit_eV": 0.0, "states_at_fermi_level_with_spin_orbit_per_eV_per_atom": 0.53, "dimensions_of_bonding": 3, "is_polar": false, "nearest_neighbours_Å": {"Mg–Pt": 2.69, "La–Pt": 3.04}, "neighbours": {"La1": "6 Pt (4 at 3.07 and 2 at 3.52 Å) and 8 Mg at 3.69 Å", "La2": "6 Pt (2 at 3.04 and 4 at 3.19 Å), 6 Mg (4 at 3.36 and 2 at 3.49 Å) and 1 La at 3.46 Å", "Mg": "4 Pt (2 at 2.69, 1 at 2.77 and 1 at 2.85 Å), 3 Mg (1 at 3.09 and 2 at 3.14 Å) and 5 La (2 at 3.36, 1 at 3.49 and 2 at 3.69 Å)", "Pt1": "2 Mg at 2.77 Å (148° apart), 6 La (2 at 3.07 and 4 at 3.19 Å) and 1 Pt at 3.50 Å", "Pt2": "6 Mg (4 at 2.69 and 2 at 2.85 Å) and 3 La (2 at 3.04 and 1 at 3.52 Å)"}, "lowest_mixture_of_other_formulas": [{"formula": "LaMgPt", "space_group": "P-62m", "share_of_atoms": 0.545, "formation_energy_eV_per_atom": -0.959, "structure_is_by_analogy": true}, {"formula": "LaMg2Pt2", "space_group": "I4/mmm", "share_of_atoms": 0.455, "formation_energy_eV_per_atom": -0.973, "structure_is_from": "OQMD"}], "energy_above_that_mixture_meV_per_atom": 5}, "notes_on_the_results": {"notes": ["The relaxed crystal is itself among the listed phases, one built by analogy with a form of La₃Pt₄Zn₄.", "No lower state came from starting with parallel or opposed spins."]}, "run_times": {"relaxation_and_ground_state": ["The learned potential PET-MAD, first guess at the structure, which DFT may not use (11 atoms): 13 s on 4 vCPUs (Intel Xeon).", "Our DFT code, r²SCAN single point, 9 runs (11 atoms): from 9 s (144 k-points, light settings) to 20 s (384 k-points) on 4 vCPUs (AMD EPYC), summing to 2.3 min.", "Our DFT code, r²SCAN single point, 3 runs (22 atoms, 72 k-points, spin-polarised, light settings): 20 to 24 s each on 16 vCPUs (AMD EPYC), summing to 66 s.", "Our DFT code, r²SCAN relaxation, 2 runs (11 atoms): 9 s (160 k-points, 5 steps) and 18 s (384 k-points, 4 steps) on 16 vCPUs (AMD EPYC).", "Our DFT code, r²SCAN single point with band energies (11 atoms, 192 k-points, bands at 179 k-points): 15 s on 16 vCPUs (AMD EPYC).", "Our DFT code, r²SCAN single point with density of states (11 atoms, 80 k-points, 640-point k-mesh for the density of states): 10 s on 16 vCPUs (AMD EPYC).", "Our DFT code, r²SCAN+SOC single point with density of states (11 atoms, 80 k-points, 640-point k-mesh for the density of states): 30 s on 16 vCPUs (AMD EPYC).", "Together these used 50 vCPU-minutes."]}}